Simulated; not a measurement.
{"material": "amorphous Zn₃₉Ga₃₁In₂₅Al₅ oxide", "family": "amorphous oxide semiconductors", "design": {"base": "Zn", "second": "In", "second_percent": 25, "third": "Ga", "third_percent": 31, "fourth": "Al", "fourth_percent": 5}, "nominal_atomic_percent": {"Al": 2.17, "Ga": 13.45, "In": 10.85, "O": 56.62, "Zn": 16.92}, "method": "One cell of this glass, which learned potentials quenched from the melt and DFT then relaxed. One cell's values scatter about the glass's. Springs kept the hot anions from pairing. So fast a quench leaves more disorder than a real glass has, and the composition may really crystallise or unmix. VASP then calculated the cells in r²SCAN+rVV10 at one k-point, without spin. A cell counts as relaxed if no force is over 0.15 eV/Å. A learned potential proposes how the ions follow a strain or a field, and directions in which it slides are pinned. That can leave one cell's modulus a fifth too high. The moduli are Voigt's averages, an upper bound. Neighbours are counted within 1.32 times the cation's usual distance to its three nearest anions, and their means are over the cations. The mean bond length averages each kind of bond's median. The formation energy is from the elements' crystals and molecules, whose runs had their own cutoff and k-meshes, with no correction. The electrons' responses are plain r²SCAN's. ε∞ is from our DFT code, by perturbation theory on a 3×3×3 mesh, with the cells as VASP had relaxed them. The ions' part of κ is VASP's, with Born charges from a finite field at one k-point. The spectrum is VASP's, of independent electrons on a 3×3×3 mesh, with the empty bands raised by HSE06's shift. Tauc's line is fitted where α is 30,000 to 200,000 per cm, and no gap is given where it ends well below the cells' lowest transitions. The index is at 633 nm, from our DFT code's ε∞, with that spectrum's dispersion.", "check_against_measurements": {"summary": "Against measurements on dense films and bulk glasses of oxides and oxynitrides, this method's mean error, and its root-mean-square error in a change, were: density 1% low and 5% (45 cases); Young's modulus 18% low and 21% (29 cases); index 1% high and 3% (34 cases); dielectric constant κ 3% low and 37% (76 cases); Tauc gap 13% low and 23% (31 cases, and 1 with no value). Over amorphous materials of all sorts, they were 1% high and 2% for 50 bond lengths, and 1% high and 13% for 53 coordination numbers. No formation energy or thermal conductivity was compared. Those cases had ε∞ from VASP's finite field at one k-point, so the index and κ with our DFT code's ε∞ haven't been compared with measurements.", "properties": {"density": {"bar": "met", "least_change_taken_as_resolved": "12%"}, "Young's modulus": {"bar": "missed, with an error in a change of 21% (23% among films), against a bar of 11% and 64% for predicting no change", "least_change_taken_as_resolved": "26%"}, "refractive index": {"bar": "missed, with an error in a change of 4.1% among films, against a bar of 3.5% and 19% for predicting no change", "least_change_taken_as_resolved": "7%"}, "dielectric constant κ": {"bar": "missed, with an error in a change of 37% (45% among films), against a bar of 15% and 90% for predicting no change", "least_change_taken_as_resolved": "57%"}, "mean bond length": {"bar": "missed, with an error in a change of 2.7% among films, against a bar of 2% and 22% for predicting no change", "least_change_taken_as_resolved": "4%"}, "mean coordination number": {"bar": "missed, with an error in a change of 13% (15% among films), against a bar of 10% and 69% for predicting no change", "least_change_taken_as_resolved": "17%"}}}, "atoms_in_the_cell": {"Al": 2, "Ga": 13, "In": 11, "O": 56, "Zn": 17}, "density_g_per_cm3": 5.691, "youngs_modulus_gpa": 99.031, "mean_coordination": 4.674, "mean_bond_length_angstrom": 2.001, "formation_energy_ev_per_atom": -1.86, "static_dielectric_constant": 12.976, "refractive_index": 2.021, "bulk_modulus_gpa": 76.043, "shear_modulus_gpa": 38.595, "electronic_dielectric_constant": 3.916, "hse06_gap_between_levels_at_gamma_ev": 2.767, "failures": [], "structure_from_the_learned_potential": {"cubic_cell_side_angstrom": 10.821, "positions_angstrom": {"Al": [[3.28, 8.789, 4.392], [2.196, 2.376, 5.888]], "Ga": [[10.449, 8.213, 1.053], [7.382, 6.026, 0.485], [4.326, 10.341, 9.774], [6.815, 9.108, 0.166], [10.553, 2.385, 3.947], [10.184, 2.915, 8.906], [8.96, 3.936, 6.189], [6.873, 9.686, 7.755], [0.798, 5.283, 0.038], [3.994, 0.979, 3.419], [4.424, 2.686, 10.6], [0.813, 8.369, 6.454], [7.161, 5.984, 4.795]], "In": [[9.738, 0.656, 6.43], [9.493, 0.054, 9.781], [8.669, 0.158, 2.344], [3.912, 5.85, 10.193], [1.505, 8.363, 9.708], [3.81, 7.823, 7.565], [6.864, 3.309, 2.405], [1.687, 1.093, 0.984], [6.022, 9.288, 4.978], [4.898, 6.198, 2.812], [9.842, 5.469, 3.017]], "O": [[3.784, 3.921, 9.436], [3.526, 7.829, 9.677], [7.113, 8.258, 6.515], [9.579, 3.937, 4.433], [7.727, 7.79, 1.079], [2.418, 5.38, 0.985], [0.188, 3.61, 10.436], [10.19, 8.781, 10.11], [5.06, 9.604, 0.485], [10.166, 4.169, 7.579], [5.493, 5.983, 0.804], [2.981, 2.257, 4.284], [1.203, 6.253, 9.39], [4.893, 9.706, 8.146], [0.641, 2.875, 2.4], [8.775, 2.197, 9.87], [4.279, 10.234, 4.311], [6.261, 7.337, 3.888], [1.524, 8.388, 1.037], [7.958, 5.94, 9.559], [10.456, 6.334, 1.11], [5.223, 2.91, 6.441], [6.082, 3.006, 0.516], [3.516, 7.839, 2.867], [10.178, 9.473, 5.846], [8.59, 2.225, 2.253], [1.866, 6.787, 6.612], [5.113, 1.246, 9.525], [2.508, 4.057, 6.367], [8.794, 6.823, 4.303], [9.825, 9.06, 2.511], [8.523, 10.568, 7.974], [6.203, 4.663, 3.894], [0.938, 5.903, 3.646], [4.867, 5.984, 8.058], [7.758, 10.729, 0.356], [4.264, 8.02, 5.611], [5.649, 1.944, 3.63], [8.126, 4.974, 1.802], [2.502, 10.684, 10.092], [7.211, 8.603, 9.269], [0.013, 1.197, 8.385], [10.526, 0.651, 0.728], [7.641, 5.259, 6.414], [3.232, 2.474, 1.152], [6.269, 0.124, 6.362], [2.802, 0.016, 2.326], [9.95, 0.633, 3.981], [8.347, 2.219, 6.216], [1.6, 8.893, 4.75], [7.319, 9.893, 3.465], [3.507, 4.915, 3.675], [10.12, 7.324, 7.42], [1.75, 9.235, 7.815], [2.884, 1.293, 7.08], [0.489, 2.038, 5.64]], "Zn": [[1.79, 0.352, 8.264], [9.873, 2.642, 0.904], [7.978, 8.14, 2.994], [6.996, 1.628, 10.337], [8.945, 7.593, 9.004], [8.929, 7.948, 6.001], [4.582, 3.558, 4.686], [2.406, 3.813, 2.441], [0.117, 9.782, 3.982], [3.398, 9.214, 1.456], [6.772, 5.938, 8.053], [0.529, 5.731, 7.649], [2.131, 5.509, 5.117], [4.76, 1.052, 7.276], [4.123, 4.153, 7.515], [1.878, 6.835, 2.297], [6.627, 1.831, 5.458]]}}, "structure_relaxed_by_dft": {"cubic_cell_side_angstrom": 10.727, "positions_angstrom": {"Al": [[3.275, 8.782, 4.301], [2.102, 2.411, 5.866]], "Ga": [[10.285, 8.068, 0.991], [7.353, 5.927, 0.445], [4.259, 10.212, 9.73], [6.736, 8.984, 0.164], [10.359, 2.363, 3.87], [10.122, 2.867, 8.801], [8.863, 3.922, 6.158], [6.789, 9.551, 7.658], [0.892, 5.137, 0.059], [3.825, 1.084, 3.258], [4.375, 2.644, 10.619], [0.824, 8.296, 6.41], [7.095, 6.012, 4.783]], "In": [[9.633, 0.624, 6.332], [9.395, 0.02, 9.66], [8.661, 0.143, 2.24], [3.849, 5.841, 10.092], [1.482, 8.245, 9.595], [3.797, 7.797, 7.471], [6.816, 3.27, 2.42], [1.557, 1.181, 1.032], [5.987, 9.274, 4.84], [4.871, 6.18, 2.749], [9.768, 5.408, 2.976]], "O": [[3.65, 3.85, 9.467], [3.54, 7.864, 9.611], [7.046, 8.138, 6.396], [9.437, 3.925, 4.391], [7.786, 7.694, 1.021], [2.483, 5.272, 1.058], [0.303, 3.453, 10.345], [10.086, 8.659, 9.952], [5.002, 9.542, 0.566], [10.093, 4.155, 7.524], [5.473, 5.975, 0.756], [2.895, 2.365, 4.265], [1.396, 6.098, 9.315], [4.839, 9.675, 8.06], [0.62, 2.87, 2.353], [8.67, 2.227, 9.766], [4.253, 10.234, 4.131], [6.234, 7.334, 3.789], [1.473, 8.262, 0.989], [7.929, 5.793, 9.434], [10.392, 6.188, 1.045], [5.163, 2.917, 6.447], [6.066, 3.016, 0.519], [3.49, 7.799, 2.808], [10.099, 9.374, 5.784], [8.564, 2.215, 2.331], [1.986, 6.778, 6.585], [5.04, 1.237, 9.472], [2.311, 4.08, 6.466], [8.76, 6.766, 4.263], [9.783, 8.953, 2.477], [8.418, 10.444, 7.879], [6.191, 4.678, 3.85], [0.967, 5.754, 3.602], [4.766, 5.918, 8.014], [7.666, 10.617, 0.286], [4.281, 8.043, 5.524], [5.554, 1.992, 3.608], [8.123, 4.846, 1.721], [2.454, 10.666, 10.084], [7.082, 8.418, 9.16], [10.718, 1.147, 8.291], [10.335, 0.642, 0.718], [7.55, 5.238, 6.386], [3.351, 2.292, 1.415], [6.216, 0.112, 6.269], [2.443, 10.702, 2.441], [9.864, 0.581, 3.943], [8.249, 2.198, 6.172], [1.608, 8.757, 4.706], [7.237, 9.85, 3.302], [3.542, 4.952, 3.759], [10.139, 7.179, 7.344], [1.756, 9.191, 7.761], [2.847, 1.316, 7.007], [0.416, 2.047, 5.587]], "Zn": [[1.79, 0.388, 8.236], [9.628, 2.715, 0.831], [7.956, 8.083, 2.956], [6.901, 1.606, 10.189], [8.887, 7.437, 8.867], [8.893, 7.843, 5.972], [4.612, 3.573, 4.689], [2.365, 3.804, 2.619], [0.215, 9.713, 3.893], [3.248, 9.219, 1.446], [6.67, 5.906, 7.996], [0.75, 5.534, 7.541], [2.188, 5.538, 5.098], [4.724, 1.041, 7.244], [4.004, 4.071, 7.536], [1.862, 6.785, 2.286], [6.551, 1.811, 5.379]]}}, "run_times": ["r²SCAN response to a field in our DFT code, 4 runs (97 to 99 atoms): 26 to 28 s each on one H100."]}